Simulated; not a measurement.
{"formula": "Au2TiSn", "space_group": "P4/mmm", "property": "optical response and colour of a metal", "method": {"name": "r²SCAN", "program": "dft", "known_error": "In our tests on 21 metals, its reflectance near 633 nm missed the measured one by 4 percentage points in the median, but by 19 to 28 in copper, TiN and AuAl₂, and in an earlier test by 38 in VN."}, "notes": ["The spectrum is that of independent particles, without local fields or spin–orbit coupling. The free electrons' damping isn't calculated, but taken as 0.1 eV. The transitions between bands are smeared by 0.1 eV, and their lifetimes, which would smooth peaks and dips, are left out.", "A reflectance is a flat surface's at normal incidence, and the colour is that of its mirror reflection in daylight. They and ε are means over polarisations. The film is free-standing and has that mean ε, and the sunlight is AM1.5G. The sphere is far smaller than the wavelength, and a value for a range is a mean over photon energy.", "r²SCAN puts the filled d bands of Au too high, so any transitions from them begin too low, in a true metal by some tenths of an eV. These are the figures of the magnetic order that is given, and can change much with that order. The plasma energy and colour can be far off if the moments are false.", "The lowest plasmon is taken as the first energy at which ε₁ rises through zero with an ε₂ under 2, or under 5 if that zero is sharp. The strongest peak of energy loss can lie far higher. Over 8 eV ε₁ often grazes zero, so the plasmon can be many eV wide, and another zero could have counted. Its energy hasn't been tested against measurement.", "The remaining notes are on the crystal's structure and ground state.", "r²SCAN puts grey tin, the reference for Sn, about 0.1 eV per atom too far below white tin, the metal (against the real difference in Mehl et al., arXiv:2010.07168). So a metal's formation energy can be about 0.1 eV too high for each Sn atom, as our fit to measured intermetallics also finds, with a wide scatter. That changes its energy above the hull only where elemental Sn is a competing phase.", "r²SCAN can give a metal moments that are too large, or that the real one lacks, and can choose the wrong order."], "caution": "The crystal's structure or ground state is in some doubt; see the notes after the results.", "structure": {"cell": {"a": 4.125, "c": 4.32}, "sites": [["Au", "2e", 0, 0.5, 0.5], ["Ti", "1a", 0, 0, 0], ["Sn", "1c", 0.5, 0.5, 0]], "relaxed_in": "r²SCAN", "starting_structure": "a calculated one from the Alexandria database"}, "values": {"unscreened_plasma_energy_of_free_electrons_eV": 2.71, "least_unscreened_plasma_energy_over_polarisations_eV": 2.5, "polarisation_of_plasmon_and_onset": "along c", "lowest_plasmon_eV": 12.68, "interband_onset_eV": null, "reflectance_percent": {"450 nm": 52, "550 nm": 54, "633 nm": 52, "650 nm": 52}, "permittivity_at_633_nm": {"ε1": 4.4, "ε2": 22}, "interband_ε2": {"0.5 eV": 68, "0.75 eV": 70, "1 eV": 41, "1.25 eV": 34, "1.5 eV": 27, "2 eV": 22, "3 eV": 19, "5 eV": 7.7}, "colour_CIELAB": {"L*": 78, "a*": -1, "b*": 1, "C*": 2}, "sunlight_absorbed_by_an_opaque_piece_percent": 42, "daylight_through_a_10_nm_film_percent": 20, "width_of_hyperbolic_range_eV": 0.0, "absorption_of_a_small_sphere_in_water_um2_per_um3": {"400 to 700 nm": 12, "700 to 1350 nm": 4.8}, "mean_interband_ε2_from_800_to_2500_nm": 48}, "ground_state": {"method": "r²SCAN", "program": "dft", "energy_above_hull_meV_per_atom": 118, "magnetic_order": "antiferromagnetic"}, "notes_on_the_results": {"notes": ["The free electrons' plasma energy is 2.71 eV (2.5 across c and 3.1 along c). The plasmon is given for light polarised along c, where the crystal conducts best. That polarisation's ε₁ first rises through zero at 0.38 eV, but with an ε₂ of 83 that is too damped to count as a plasmon. The lowest zero that is sharp, or has little loss, is the plasmon at 12.68 eV.", "Up to 8 eV, the mean ε₂ of the transitions between bands has a local peak of 78 at 0.6 eV. For light polarised along c, the ε₂ of the transitions between bands is already over 1 at 0.3 eV, the lowest energy that is looked at, so no onset is given. A clear window, in which it stays under 1 just above the plasmon, is looked for only where the plasmon lies under 5 eV.", "At 633 nm, depending on the polarisation, it reflects 53% across c and 50% along c, a contrast of 3 points.", "The absorption of a small sphere of it in water has no strong, clear peak between 0.5 and 5 eV, but rises to 70 μm² per μm³ by 5 eV. The sphere's plasmon needs ε₁ near −3.5 and a small ε₂.", "From 1.05 eV to 1.74 eV, ε₁ is negative for one polarisation and positive for another, and that is the widest of several such stretches. But to count as hyperbolic it has to be larger in size than ε₂ in both, and no such range is 0.05 eV wide. Within that stretch it comes nearest at 1.16 eV, where ε is 3.8 + 36i across c and −5.2 + 38i along c.", "The remaining notes are on the crystal's structure and ground state.", "A further run with spin–orbit coupling ended with markedly other moments than the ground state's, which may or may not be the coupling's doing."]}, "run_times": {"this_property": ["r²SCAN single point with independent-particle optics (8 atoms, 1,568 k-points, 784-point k-mesh for the optics, 120 bands, k·p interpolation between the k-points, spin-polarised): 48 s on 16 vCPUs (AMD EPYC)."]}}